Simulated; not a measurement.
{"formula": "CuAlSiSe4", "space_group": "I-4", "property": "band gap", "method": {"name": "HSE06, without phonons or spin–orbit coupling, but for the values that name the coupling", "program": "dft", "known_error": "In our tests on 80 compounds of Cu or Ag, HSE06 missed the measured gap by 0.35 eV on average, and was usually too narrow."}, "notes": ["HSE06's band edges were sought on its k-mesh, at points where the ground state's bands lie at or near their edges, and where its own levels pointed to a narrower gap. So a place that symmetry doesn't fix is usually taken from those bands, and is only rough.", "Coordinates of k are in the reciprocal axes of the conventional cell."], "values": {"band_gap_eV": 3.13, "gap_type": "indirect", "valence_top_at": "zone-boundary point k = (0.5, 0.5, 0)", "conduction_bottom_at": "near k = (0.02, 0.1, 1)", "least_direct_gap_eV": 3.18, "least_direct_gap_at": "near k = (0, 0, 0.06)", "band_gap_with_spin_orbit_eV": 3.11}, "structure": {"cell": {"a": 5.627, "c": 10.281}, "sites": [["Cu", "2a", 0, 0, 0], ["Al", "2b", 0, 0, 0.5], ["Si", "2c", 0, 0.5, 0.25], ["Se", "8g", 0.2443, 0.2537, 0.367]], "relaxed_in": "r²SCAN", "starting_structure": "a calculated one, made by putting other elements into a structure from the Materials Project or the Crystallography Open Database and relaxing it with the learned potential PET-OMat"}, "ground_state": {"method": "r²SCAN", "program": "dft", "energy_above_hull_meV_per_atom": 9, "band_gap_eV": 2.37, "magnetic_order": "none"}, "notes_on_the_results": {"notes": ["The gap with spin–orbit coupling is HSE06's, less the 0.02 eV that the coupling takes from the gap in r²SCAN on this structure."]}, "run_times": {"this_property": ["HSE06 single point with band energies (7 atoms, 4×4×4 k-mesh, bands at 4 k-points): 28 s on 16 vCPUs (AMD EPYC).", "r²SCAN+SOC single point with band energies (7 atoms, 4×4×4 k-mesh, with a search for the band edges over many further k-points): 12 s on 16 vCPUs (AMD EPYC).", "Together these used 11 vCPU-minutes.", "Of these, the runs added for a study of the band edges with spin–orbit coupling (methods run: r²SCAN+SOC) used 3.2 vCPU-minutes.", "A calculation may also rest on runs that weren't added for it."]}}